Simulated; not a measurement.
{"formula": "AsOBr", "space_group": "C2", "property": "spin–orbit splittings at the band edges", "method": {"name": "r²SCAN with spin–orbit coupling", "program": "dft", "known_error": "In our tests on 11 semiconductors with no atom heavier than tellurium, r²SCAN's split-off energies were typically 5% under the measured ones (in Carrier and Wei, arXiv:cond-mat/0403409), while its gaps are usually too narrow, and its spin splittings have had only one test against measurement (Sakano et al., arXiv:1205.3005)."}, "notes": ["The bands, and so the gap, were made self-consistent with spin–orbit coupling, with no atom moved.", "Coordinates of k are in the reciprocal axes of the conventional cell.", "The remaining notes are on the crystal's structure and ground state.", "The gap in r²SCAN+rVV10 is typically 20 to 30% too narrow, by our tests."], "structure": {"cell": {"a": 10.725, "b": 4.467, "c": 6.105, "beta": 105.38}, "sites": [["As", "4c", 0.2042, 0, 0.3112], ["O", "4c", 0.2303, 0.38, 0.3992], ["Br", "4c", 0.1029, 0.4412, 0.8174]], "relaxed_in": "r²SCAN+rVV10", "starting_structure": "a guess, made by putting other elements into another crystal's structure, and relaxing or resizing it with learned potentials"}, "values": {"r²SCAN_gap_without_the_coupling_eV": 2.95, "r²SCAN_gap_with_the_coupling_eV": 2.93, "valence_top_at": "near k = (1.04, 0, −0.44)", "conduction_bottom_at": "near k = (1.04, 0, −0.47)", "valence_spin_splitting_meV": 12, "valence_spin_splitting_coefficient_α_eV_Å": 0.11, "conduction_spin_splitting_meV": 10, "conduction_spin_splitting_coefficient_α_eV_Å": 0.14}, "ground_state": {"method": "r²SCAN+rVV10", "program": "dft", "energy_above_hull_meV_per_atom": 1, "magnetic_order": "none"}, "notes_on_the_results": {"notes": ["Without the coupling, neither edge is a threefold level that lies clear of the other bands, so no split-off energy is given.", "Spins at the valence edge: the band's two branches lie 12 meV apart. The edge lies 0.077 Å⁻¹ from the zone-boundary point k = (1, 0, −0.5), where time reversal makes them meet, and 3.5 meV higher than the band there. Near that point they part by 2αk, with a linear coefficient α of 0.11 eV Å along [0 1 0] and 0.07 across it. The spins point towards the point or away from it, in a radial pattern, one way where k lies along [0 1 0] and the other way where it lies across that. Their component along any one axis makes up at most 57% of their squared length, with each direction of k weighted by its splitting squared. Rashba's pattern makes up 0% of the spins' squared length, with the same weights.", "Spins at the conduction edge: the band's two branches lie 9.9 meV apart. The edge lies 0.047 Å⁻¹ from the zone-boundary point k = (1, 0, −0.5), where time reversal makes them meet, and 2.1 meV lower than the band there. Near that point they part by 2αk, with a linear coefficient α of 0.14 eV Å along [2 0 1] and next to nothing across it. The spins keep mostly to one axis, roughly along [1 0 3]. Their component along it makes up 98% of their squared length, with each direction of k weighted by its splitting squared. Rashba's pattern makes up 27% of the spins' squared length, with the same weights.", "The remaining notes are on the crystal's structure and ground state.", "The crystal's relaxation began in space group P1 with 6 atoms in the primitive cell, and ended within 0.03 Å of the higher symmetry of space group C2."]}, "run_times": {"this_property": ["r²SCAN single point, 2 runs (6 atoms): 6 s (72 k-points) and 28 s (294 k-points) on 4 vCPUs.", "r²SCAN single point with band energies (6 atoms, 72 k-points, bands at 246 k-points): 7 s on 16 vCPUs (Intel Xeon).", "r²SCAN single point with band energies, 2 runs (6 atoms, 72 k-points): 7 s (bands at 15 k-points) and 8 s (bands at 38 k-points) on 4 vCPUs (AMD EPYC).", "r²SCAN+SOC single point with band energies (6 atoms, 72 k-points, with a search for the band edges over many further k-points): 11 s on 16 vCPUs (AMD EPYC).", "Together these used 8.1 vCPU-minutes."]}}